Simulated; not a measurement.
{"formula": "Na3CrRh2Se6", "space_group": "C2/m", "property": "band gap", "method": {"name": "HSE06, without phonons or spin–orbit coupling", "program": "dft", "known_error": "In our tests on 44 magnetic insulators of 3d metals, HSE06 missed the measured gap, mostly an edge of absorption, by 0.7 eV on average, and was usually too wide."}, "notes": ["Whether the gap is direct is judged in the zone of the magnetic cell, which is twice as large as the crystal's primitive cell and folds its bands.", "HSE06 can open a false gap in a magnetic chalcogenide, pnictide or intermetallic compound of V, Cr, Fe, Co or Ni that is really a metal, or make a real gap far too wide: in one of our tests three times the measured one.", "The remaining notes are on the crystal's structure and ground state.", "r²SCAN can choose the wrong magnetic order, or give one to a crystal that really has none."], "structure": {"cell": {"a": 6.511, "b": 11.276, "c": 7.034, "beta": 107.96}, "sites": [["Na", "2a", 0, 0, 0], ["Na", "4g", 0, 0.3329, 0], ["Cr", "2d", 0, 0.5, 0.5], ["Rh", "4h", 0, 0.1666, 0.5], ["Se", "4i", 0.2279, 0, 0.6964], ["Se", "8j", 0.234, 0.3312, 0.6959]], "relaxed_in": "r²SCAN", "starting_structure": "a calculated one from the Alexandria database"}, "values": {"band_gap_eV": 1.71, "gap_type": "indirect", "least_direct_gap_eV": 1.86}, "ground_state": {"method": "r²SCAN", "program": "dft", "energy_above_hull_meV_per_atom": 21, "band_gap_eV": 1.16, "magnetic_order": "antiferromagnetic"}, "run_times": {"this_property": ["HSE06 single point with band energies (24 atoms, 18 k-points, bands at 15 k-points, spin-polarised): 2.9 min on 32 vCPUs (Intel Xeon)."]}}